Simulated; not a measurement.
{"formula": "Ba3Ti2NbO9", "space_group": "P-3m1", "property": "band gap", "method": {"name": "HSE06, without phonons or spin–orbit coupling", "program": "dft", "known_error": "In our tests HSE06 left no gap in two magnets that are measured to have one of about 1 eV or more."}, "notes": ["The calculation keeps the crystal's symmetry, so it could miss a gap that needs orbitals or charges to order, or atoms to pair.", "An atomic sphere holds only a third to three quarters of a 4d or 5d ion's spin.", "The remaining notes are on the crystal's structure and ground state.", "r²SCAN+U can choose the wrong magnetic order, or give one to a crystal that really has none."], "caution": "Some of these results are doubtful; see the notes after them.", "values": {"band_gap_eV": 0.0, "sizes_of_the_largest_moments_within_atomic_spheres_μB": {"Ti": 0.26, "Nb": 0.14}}, "structure": {"cell": {"a": 5.707, "c": 6.994}, "sites": [["Ba", "1a", 0, 0, 0], ["Ba", "2d", "1/3", "2/3", 0.3311], ["Ti", "2d", "1/3", "2/3", 0.8412], ["Nb", "1b", 0, 0, 0.5], ["O", "3e", 0.5, 0, 0], ["O", "6i", 0.1666, 0.8334, 0.6668]], "relaxed_in": "r²SCAN+U (U = 1.4 eV on Ti)", "starting_structure": "a calculated one from the Alexandria database"}, "ground_state": {"method": "r²SCAN+U", "program": "dft", "energy_above_hull_meV_per_atom": 0, "band_gap_eV": 0.0, "magnetic_order": "antiferromagnetic", "kind_of_order_is_decided_in_this_method": false}, "notes_on_the_results": {"notes": ["HSE06's run for the gap ends with other moments than the ground state's: the net moment per formula unit goes from 0.00 to 0.97 μB.", "The remaining notes are on the crystal's structure and ground state.", "The magnetic order is undecided, since the lowest states are too close to rank with confidence.", "The Ti ions lie on a symmetry axis and, by a rough count from the net moment, may have their d level partly filled, and no run started from a Jahn–Teller distortion that alternates from ion to ion. So r²SCAN+U could have missed a gap that needs such a distortion, or an order of the orbitals or charges.", "The ground state's Fermi level lies about 0.4 eV above a gap of about 2.6 eV, with 2 electrons between them for every 30 atoms.", "The crystal comes out as a metal with its U, which suits insulators: a U favours moments, and an order of charges or orbitals that would open a gap can be missed."]}, "run_times": {"this_property": ["HSE06 single point with band energies, 2 runs (30 atoms, 50 k-points, bands at 4 k-points, spin-polarised): 1.8 to 2.0 min each on 32 vCPUs (AMD EPYC).", "PBEsol+U single point, 2 runs (30 atoms, 9 k-points, spin-polarised): 11 to 12 s each on 4 vCPUs (AMD EPYC).", "PBEsol+U search for the lowest filling of the orbitals (30 atoms, 9 k-points, spin-polarised, light settings): 22 s on 4 vCPUs (AMD EPYC).", "Together these used 2.1 vCPU-hours."]}}